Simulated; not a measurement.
{"formula": "Fe3SnC", "space_group": "Pm-3m", "property": "surface energy and work function", "of": {"face": "(1 1 1)", "termination": "half a plane of C, with Fe3Sn at 1.12 Å beneath it as cut"}, "method": {"name": "r²SCAN on a slab", "program": "dft", "known_error": "In our r²SCAN tests on four faces of Fe and Ni, work functions were 0.25 to 1.0 eV too low, and Fe's mean surface energy matched measurement; other magnets' are untested."}, "notes": ["The slab was started in the crystal's magnetic order, and no other was tried at the face.", "The surface stress is rough: in our test on one face of a metal, it went from 0.8 to 1.9 N/m with the mesh and the thickness.", "The moments are sizes, for each element's outermost atoms, however deep those lie. Each is within a sphere whose radius is about 0.4 of its atom's shortest bond, so a change in that bond at the face changes the value by that alone.", "The cut leaves half of one plane on each side, and a face that ends in a whole plane can have very different values.", "The cut breaks 22.2 Fe–Fe (2.74 to 2.82 Å), 22.2 Fe–Sn (2.74 to 2.82 Å) and 11.1 Fe–C (1.96 Å) bonds per nm², for the two new faces together.", "The slab is bare and stoichiometric. A learned potential (PET-OMat) chose its cut and starting positions, from which r²SCAN relaxed it. A reconstruction may have been missed, and no other thickness was tried.", "The values leave out spin–orbit coupling.", "The remaining notes are on the crystal's structure and ground state.", "r²SCAN puts the magnetic metals Cr, Fe and Co too low in energy beside many of their compounds, so one that has been made can seem unstable, most of all where that element is among its competing phases. r²SCAN puts grey tin, the reference for Sn, about 0.1 eV per atom too far below white tin, the metal (against the real difference in Mehl et al., arXiv:2010.07168). So a metal's formation energy can be about 0.1 eV too high for each Sn atom, as our fit to measured intermetallics also finds, with a wide scatter. That changes its energy above the hull only where elemental Sn is a competing phase.", "r²SCAN can give a metal moments that are too large, or that the real one lacks, and can choose the wrong order."], "caution": "The crystal's structure or ground state is in some doubt; see the notes after the results.", "values": {"surface_energy_J_per_m2": 1.61, "work_function_eV": 4.75, "tensile_surface_stress_averaged_over_directions_N_per_m": 1.7, "outer_atoms_move_out_from_slab_middle_A": {"C": -0.16}, "moment_within_spheres_of_topmost_atoms_μB": {"Fe": {"least": 2.18, "greatest": 2.55}}, "their_moment_within_spheres_in_the_crystal_μB": {"Fe": 2.2}}, "structure": {"cell": {"a": 3.929}, "sites": [["Fe", "3c", 0, 0.5, 0.5], ["Sn", "1a", 0, 0, 0], ["C", "1b", 0.5, 0.5, 0.5]], "relaxed_in": "r²SCAN", "starting_structure": "a calculated one from the Materials Project", "slab": {"atoms": 60, "thickness_A": 13.5, "surface_cell": {"a": 5.63, "b": 9.58, "gamma": 88.1}}}, "ground_state": {"method": "r²SCAN", "program": "dft", "energy_above_hull_meV_per_atom": 172, "magnetic_order": "antiferromagnetic"}, "notes_on_the_results": {"notes": ["Another cut of this face gives 1.65 J/m², as the mean of its two sides.", "The remaining notes are on the crystal's structure and ground state.", "In its magnetic order, a distortion strains the crystal by up to 2.7%, which is averaged out in the structure that is given."]}, "run_times": {"this_property": ["The learned potential PET-OMat, first guess at the structure, which DFT may not use (10 atoms): 13 s on 4 vCPUs (AMD EPYC).", "The learned potential PET-OMat, screening and relaxations of candidate slabs, 3 runs (at most 96 atoms): from 34 s (1 face) to 75 s (7 faces) on 16 vCPUs (Intel Xeon), summing to 2.5 min.", "r²SCAN relaxation in a fixed cell, 5 runs (spin-polarised, cell with vacuum): from 94 s (40 atoms, 35 k-points, 6 steps) to 8.7 min (60 atoms, 28 k-points, 6 steps) on 16 vCPUs, summing to 21 min.", "r²SCAN single point, 8 runs (spin-polarised): from 44 s (10 atoms, 1,500 k-points) to 6.4 min (40 atoms, 70 k-points, cell with vacuum) on 16 vCPUs (AMD EPYC), summing to 18 min.", "r²SCAN single point (60 atoms, 60 k-points, spin-polarised, cell with vacuum): 6.6 min on 32 vCPUs (AMD EPYC).", "Together these used 15 vCPU-hours.", "These runs were for 5 cuts of its faces together."]}}